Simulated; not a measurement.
{"series": "Mo(110) | about 15 O atoms per nm² | another conductor", "what_changes": "that conductor, and with it the match of the lattices", "about": "These values are gathered from the members' own records, and the series may have further members that aren't given here. A pair of members is compared in the methods that have both. The methods disagree on it if two put it in opposite orders, each by more than any stated margin, and it's otherwise too close to tell if one is within that margin. Signs are counted likewise. A percentage is null where the mean size is within the margin. Agreement between methods doesn't show that they're right.", "quantities": [{"quantity": "the specific resistance at 300 K, in fΩ m²", "methods_and_checks": ["Landauer transmission at zero bias between perfect leads, by plane-wave DFT, with every method on one structure. The value is 1/G − (1/G₁ + 1/G₂)/2, where G₁ and G₂ are the ballistic conductances of the two leads alone. A join with foreign atoms is in the lowest form that was found with the conductors' faces free to rearrange, and not as a process would leave it. Leads of one conductor are aligned or twinned, so their clean join has no ordinary grain boundary and little or no resistance, whereas two conductors' has its own. Its values can differ twofold between nearly tied forms, or between repeats. This method missed its lab check. On sharp joins of 27 pairs of elemental metals, the main method differed from the resistances measured in cold, mostly sputtered multilayers by a factor of 1.8 on average, with 16 too high, and several off by over threefold. A magnet counted by a quarter of the sum of its two spins' resistances. Without the 4 pairs that mix most in those samples the mean factor was 1.6. Where two pairs' measurements differ by over 75%, it ordered them rightly 83% of the time. Through a layer of h-BN it was many orders of magnitude under the one measurement, whose transferred sheet may not have been in clean contact. We found no usable measurement for a conducting liner, a residue or a compound's join."], "members": [{"member": "Cu(111)", "note": "It has 15.5 per nm². 11:14 cells of Mo:Cu, with their closest rows 4° apart and strains of up to 1.7%. From the bottom up, the repeat's layers of atoms around the O are 11 Mo / 11 Mo / 11 O / 11 Cu / 1 O / 14 Cu / 14 Cu, with 2.2, 1.3, 1.9, 0.6, 1.4 and 2.1 Å between their mean heights. One plane there is crossed by no bond of under 3.09 Å between the leads' atoms. Other forms, in r²SCAN: 5.21 (0.02 J/m² higher) and 4.81 (0.02 J/m² higher).", "r²SCAN": 7.21, "PBEsol": 6.15, "LAK": 8.15}, {"member": "C54 TiSi2(001)", "note": "It has 15.4 per nm². 4:11 cells of TiSi2:Mo, with their closest rows 13° apart and strains of up to 2.0%. From the bottom up, the repeat's layers of atoms around the O are 8 Si + 4 Ti / 8 Si + 4 Ti / 12 O + 6 Ti + 3 Si (over 2.0 Å) / 9 Si + 3 Mo, with 2.2, 2.7 and 3.1 Å between their mean heights. The plane there that the fewest bonds between the leads' atoms cross has 6% as many as in the lower crystal, counting a bond as fading from 2.8 to 3.12 Å. Other forms, in r²SCAN: 8.61 (0.01 J/m² higher, and with moments of up to 0.3 μB) and 6.29 (0.02 J/m² higher).", "r²SCAN": 7.96, "PBEsol": 6.98, "LAK": 8.7}, {"member": "Mo(110)", "note": "It has 14.2 per nm². From the bottom up, the repeat's layers of atoms around the O are 8 Mo / 8 Mo / 8 O / 8 Mo, with 2.2, 1.3 and 2.1 Å between their mean heights. One plane there is crossed by no bond of under 3.14 Å between the leads' atoms.", "r²SCAN": 4.02, "PBEsol": 3.44, "LAK": 4.55}, {"member": "Ru(0001)", "note": "It has 15.5 per nm². 14:15 cells of Mo:Ru, with their closest rows 11° apart and strains of up to 1.4%. From the bottom up, the repeat's layers of atoms around the O are 14 Mo / 14 Mo / 15 O / 15 Mo / 15 Ru, with 2.2, 1.9, 1.4 and 2.2 Å between their mean heights. One plane there is crossed by no bond of under 3.1 Å between the leads' atoms. Other forms, in r²SCAN: 3.61 (0.08 J/m² higher) and 3.24 (0.15 J/m² higher).", "r²SCAN": 4.3, "PBEsol": 3.61, "LAK": 4.97}, {"member": "W(110)", "note": "It has 14.2 per nm². 8:8 cells of Mo:W, with their closest rows 0° apart and strains of up to 0.3%. From the bottom up, the repeat's layers of atoms around the O are 8 Mo / 8 Mo / 8 O / 8 W, with 2.2, 1.3 and 2.1 Å between their mean heights. One plane there is crossed by no bond of under 3.15 Å between the leads' atoms. Other forms, in r²SCAN: 5.95 (0.11 J/m² higher).", "r²SCAN": 4.68, "PBEsol": 4.05, "LAK": 5.29, "PBEsol+SOC": 4.25}], "agreement": {"margin": 0.02, "all methods": {"on_each_member's_sign": {"agree": 5, "disagree": 0}, "on_each_pair's_order": {"agree": 10, "disagree": 0}}, "PBEsol against r²SCAN": {"on_each_member's_sign": {"agree": 5, "disagree": 0}, "on_each_pair's_order": {"agree": 10, "disagree": 0}, "mean_difference": -0.788, "mean_absolute_difference_as_percent_of_the_mean_size": 14.0, "mean_absolute_difference_in_changes_between_members_as_percent_of_their_mean_size": 12.1}, "LAK against r²SCAN": {"on_each_member's_sign": {"agree": 5, "disagree": 0}, "on_each_pair's_order": {"agree": 10, "disagree": 0}, "mean_difference": 0.698, "mean_absolute_difference_as_percent_of_the_mean_size": 12.4, "mean_absolute_difference_in_changes_between_members_as_percent_of_their_mean_size": 8.8}}}, {"quantity": "the least work of separation that was found, with the foreign atoms free to take either face, in J/m²", "methods_and_checks": ["Plane-wave DFT, at 0 K, with the other methods as single points. A join with foreign atoms is in the lowest form that was found with the conductors' faces free to rearrange, and not as a process would leave it. Leads of one conductor are aligned or twinned, so their clean join has no ordinary grain boundary and little or no resistance, whereas two conductors' has its own. Its values can differ twofold between nearly tied forms, or between repeats. The work of separation is the least that was found for a cut at the join, with the foreign atoms free to take any place on either face, so a fast crack may need more. The leads' atoms only relax after each such move, though that can rebuild a face. None comes from or goes to the bulk on parting, so the faces keep any vacancies of the join. Works of adhesion missed our lab check, on 12 similar pairs, nearly all with Cu. Clean cells at 0 K differed from the measurements, most of which were made hot, by 99% of their size on average (10 too high)."], "members": [{"member": "Cu(111)", "note": "It has 15.5 per nm². 11:14 cells of Mo:Cu, with their closest rows 4° apart and strains of up to 1.7%. From the bottom up, the repeat's layers of atoms around the O are 11 Mo / 11 Mo / 11 O / 11 Cu / 1 O / 14 Cu / 14 Cu, with 2.2, 1.3, 1.9, 0.6, 1.4 and 2.1 Å between their mean heights. One plane there is crossed by no bond of under 3.09 Å between the leads' atoms. On parting, 1 Cu of the leads moved by over 1 Å (up to 1.5), and the work includes whatever that rebuilding gains.", "r²SCAN": 1.35, "PBEsol": 1.17, "RPBE": 0.45}, {"member": "C54 TiSi2(001)", "note": "It has 15.4 per nm². 4:11 cells of TiSi2:Mo, with their closest rows 13° apart and strains of up to 2.0%. From the bottom up, the repeat's layers of atoms around the O are 8 Si + 4 Ti / 8 Si + 4 Ti / 12 O + 6 Ti + 3 Si (over 2.0 Å) / 9 Si + 3 Mo, with 2.2, 2.7 and 3.1 Å between their mean heights. The plane there that the fewest bonds between the leads' atoms cross has 6% as many as in the lower crystal, counting a bond as fading from 2.8 to 3.12 Å. On parting, 2 Ti + 1 Si of the leads moved by over 1 Å (up to 2.1), and the work includes whatever that rebuilding gains.", "r²SCAN": 0.82, "PBEsol": 0.81, "RPBE": 0.35}, {"member": "Mo(110)", "note": "It has 14.2 per nm². From the bottom up, the repeat's layers of atoms around the O are 8 Mo / 8 Mo / 8 O / 8 Mo, with 2.2, 1.3 and 2.1 Å between their mean heights. One plane there is crossed by no bond of under 3.14 Å between the leads' atoms.", "r²SCAN": 1.75, "PBEsol": 1.75, "RPBE": 0.85}, {"member": "Ru(0001)", "note": "It has 15.5 per nm². 14:15 cells of Mo:Ru, with their closest rows 11° apart and strains of up to 1.4%. From the bottom up, the repeat's layers of atoms around the O are 14 Mo / 14 Mo / 15 O / 15 Mo / 15 Ru, with 2.2, 1.9, 1.4 and 2.2 Å between their mean heights. One plane there is crossed by no bond of under 3.1 Å between the leads' atoms.", "r²SCAN": 1.76, "PBEsol": 1.69, "RPBE": 0.71}, {"member": "W(110)", "note": "It has 14.2 per nm². 8:8 cells of Mo:W, with their closest rows 0° apart and strains of up to 0.3%. From the bottom up, the repeat's layers of atoms around the O are 8 Mo / 8 Mo / 8 O / 8 W, with 2.2, 1.3 and 2.1 Å between their mean heights. One plane there is crossed by no bond of under 3.15 Å between the leads' atoms.", "r²SCAN": 1.79, "PBEsol": 1.78, "RPBE": 0.9}], "agreement": {"margin": 0.05, "all methods": {"on_each_member's_sign": {"agree": 5, "disagree": 0}, "on_each_pair's_order": {"agree": 7, "disagree": 0, "too_close_to_tell": 3}}, "PBEsol against r²SCAN": {"on_each_member's_sign": {"agree": 5, "disagree": 0}, "on_each_pair's_order": {"agree": 7, "disagree": 0, "too_close_to_tell": 3}, "mean_difference": -0.054, "mean_absolute_difference_as_percent_of_the_mean_size": 3.6, "mean_absolute_difference_in_changes_between_members_as_percent_of_their_mean_size": 17.9}, "RPBE against r²SCAN": {"on_each_member's_sign": {"agree": 5, "disagree": 0}, "on_each_pair's_order": {"agree": 7, "disagree": 0, "too_close_to_tell": 3}, "mean_difference": -0.842, "mean_absolute_difference_as_percent_of_the_mean_size": 56.4, "mean_absolute_difference_in_changes_between_members_as_percent_of_their_mean_size": 49.8}}}]}